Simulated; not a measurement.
{"formula": "BaHgMnBr4", "space_group": "P2_1/m", "property": "refractive index and optical absorption", "method": {"name": "r²SCAN+U+rVV10 by independent particles, moved to HSE06's gap, without excitons, local fields, phonons or spin–orbit coupling", "program": "dft", "known_error": "We have no test on magnets, and in our tests on 54 other crystals with direct gaps over 1.2 eV, it missed the refractive index measured below the gap by 3% on average."}, "notes": ["In a magnet one shift for all transitions is crude, and those within an ion's own shell, which colour many such crystals, are missing. Local fields would lower the index and the absorption most for light polarised perpendicular to its layers. In our tests on four layered semiconductors, that index less the one within the layers was 0.2 to 0.6 too high, so a large birefringence may be half the real one, and a small one many times too small or of the wrong sign. If p, d or f levels of Hg form a band edge, spin–orbit coupling mixes them, which can brighten a weak or forbidden transition, though not one that parity forbids, and can shrink the spread between polarisations.", "Spin–orbit coupling, which is left out, narrows the band gap by an estimated 0.06 eV, and may move the onsets by as much.", "The onsets share the error of HSE06's gap. We have no test on such magnets, and in our tests on 44 magnetic insulators of 3d metals HSE06 missed the measured gap by 0.7 eV on average.", "The remaining notes are on the crystal's structure and ground state.", "In our tests on five chlorides and bromides, the gap in r²SCAN with a U was up to 1.5 eV too narrow.", "r²SCAN+U+rVV10 can choose the wrong magnetic order, or give one to a crystal that really has none."], "caution": "The crystal's structure or ground state is in some doubt; see the notes after the results.", "values": {"refractive_index_at_long_wavelengths": 1.96, "electronic_permittivity": 3.83, "refractive_index_at_589_nm": 2.03, "refractive_index_at_589_nm_by_polarisation": {"along b": 1.97, "nearly perpendicular to the bc plane": 2.0, "at 5° from c": 2.11}, "birefringence_at_long_wavelengths": 0.106, "birefringence_at_589_nm": 0.14, "abbe_number": 18, "onset_of_direct_absorption_at_1_per_μm_eV": 3.91, "onset_above_band_gap_eV": 0.1, "onset_of_direct_absorption_at_10_per_μm_eV": 4.02, "direct_absorption_at_589_nm_per_μm": 0, "efficiency_of_an_ideal_solar_cell_0.5_μm_thick_by_direct_absorption_percent": 0.1}, "structure": {"cell": {"a": 7.348, "b": 7.393, "c": 9.195, "beta": 107.22}, "sites": [["Ba", "2e", 0.2032, 0.25, 0.461], ["Hg", "2e", 0.63, 0.25, 0.9108], ["Mn", "2e", 0.6302, 0.25, 0.2365], ["Br", "2e", 0.2793, 0.25, 0.136], ["Br", "2e", 0.6611, 0.25, 0.5343], ["Br", "4f", 0.139, 0.01, 0.7403]], "relaxed_in": "r²SCAN+U+rVV10 (U = 1.7 eV on Mn)", "starting_structure": "a calculated one from the Alexandria database"}, "ground_state": {"method": "r²SCAN+U+rVV10", "program": "dft", "energy_above_hull_meV_per_atom": 129, "magnetic_order": "antiferromagnetic"}, "notes_on_the_results": {"notes": ["Every transition is moved up by 0.43 eV, which makes the least direct gap 3.88 eV, as in HSE06. The band gap in HSE06 is 3.81 eV, and without phonons nothing is absorbed between the two.", "The transition across r²SCAN+U+rVV10's least direct gap is forbidden or nearly so: its Kane energy 2|p|²/m is under 0.01 eV. The first transition at that point whose mean Kane energy is 1 eV or more lies 0.34 eV higher.", "Some polarisation reaches 1 per μm at 3.89 eV, and at 4.22 eV all of them do, a spread of 0.33 eV. The first polarisation lies nearly perpendicular to the ab plane and the last nearly perpendicular to the bc plane, 87° apart.", "Up to 11 eV, the mean ε₂, smoothed by 0.1 eV, has peaks of 2.5 at 4.5 eV and 5.0 at 7.0 eV.", "The remaining notes are on the crystal's structure and ground state.", "The crystal's relaxation moved far from the starting structure."]}, "run_times": {"this_property": ["HSE06 single point with band energies (28 atoms, 9 k-points, bands at 8 k-points, spin-polarised): 94 s on 32 vCPUs (Intel Xeon).", "PBEsol+U single point (28 atoms, 3 k-points, spin-polarised): 12 s on 4 vCPUs (Intel Xeon).", "HSE06 single point (28 atoms, 9 k-points, spin-polarised): 44 s on 32 vCPUs (Intel Xeon).", "r²SCAN+U+rVV10 single point with independent-particle optics (28 atoms, 48 k-points, 12-point k-mesh for the optics, 349 bands, k·p interpolation between the k-points, spin-polarised): 5.5 min on 16 vCPUs (Intel Xeon).", "r²SCAN+U+rVV10 single point with independent-particle optics (28 atoms, 48 k-points, 1 k-point for the optics, 106 empty bands, spin-polarised): 3.6 min on 16 vCPUs (Intel Xeon).", "Together these used 3.6 vCPU-hours."]}}